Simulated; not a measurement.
{"formula": "LiLa4AuO8", "space_group": "Cmmm", "property": "phonon spectrum", "method": {"name": "harmonic phonons by finite displacements in r²SCAN", "program": "The DFT code for the forces and phonopy 4.13 for the interpolation, with our own scripts for the force constants and sums", "known_error": "In our tests of r²SCAN on insulators without moments, the highest optical frequency at Γ, without any longitudinal shift, was typically 1.3% from the measured one (91 crystals) and the entropy at 298 K 1.2% (62), with nine in ten within about 6 and 4%, but one soft polar mode was 30% too low."}, "notes": ["The force constants are from frozen waves at 6 distinct wavevectors, on a superlattice that is at least 11 Å across.", "The LO–TO splitting is from Born charges and ε∞ found by perturbation theory with r²SCAN.", "The optical frequencies at Γ are without the shift of the longitudinal modes.", "The sums over the modes are given whether or not the crystal survives to each temperature, and leave out anharmonicity and thermal expansion.", "An instability between the calculated wavevectors could be missed, as could a weak one to a uniform strain.", "The Debye temperature is that of a Debye spectrum with the same mean frequency, and can lie far from the usual one, which rests on the sound waves.", "The dispersion's lines are in the reciprocal axes of the conventional cell, and run from Γ up to the wave that doubles the primitive cell. A point with * is interpolated, which is least sure for the lowest branches, and can make a real mode imaginary. At ζ = 0 the longitudinal modes have their shift for that direction.", "Wavevectors q are in the reciprocal axes of the conventional cell. After ≡ comes the shortest equivalent one.", "The values leave out spin–orbit coupling.", "The remaining notes are on the crystal's structure and ground state.", "In our tests on compounds of Rh, Ir, Pd, Pt or Au with oxygen or a halogen, the gap in r²SCAN was typically 30 to 50% narrower than HSE06's, which may itself be too wide."], "structure": {"cell": {"a": 5.753, "b": 12.485, "c": 5.753}, "sites": [["Li", "2a", 0, 0, 0], ["La", "4i", 0, 0.351, 0], ["La", "4j", 0, 0.1496, 0.5], ["Au", "2c", 0.5, 0, 0.5], ["O", "8m", 0.25, 0.25, 0.2493], ["O", "8o", 0.2525, 0, 0.2526]], "relaxed_in": "r²SCAN", "starting_structure": "a measured one from the Crystallography Open Database"}, "values": {"has_imaginary_modes": false, "highest_frequency_cm-1": 635, "optical_frequencies_at_gamma_cm-1": [90, 96, 100, 103, 104, 122, 123, 123, 126, 147, 182, 197, 215, 226, 254, 261, 264, 266, 275, 278, 287, 290, 297, 298, 304, 310, 315, 321, 321, 341, 434, 434, 488, 531, 537, 543, 552, 552, 612], "highest_longitudinal_frequency_at_gamma_cm-1": 624, "frequencies_at_zone_boundary_cm-1": {"q = (1, 0, 0) ≡ (0, 1, 0)": [53, 54, 70, 70, 90, 98, 104, 117, 123, 128, 130, 135, 147, 182, 196, 198, 199, 215, 254, 261, 265, 285, 294, 294, 298, 300, 301, 307, 307, 316, 341, 352, 427, 435, 435, 531, 537, 538, 544, 552, 552, 612], "q = (0, 0, 1/2)": [54, 60, 64, 84, 96, 108, 122, 131, 132, 135, 136, 153, 158, 166, 197, 200, 201, 240, 258, 268, 275, 281, 290, 294, 294, 305, 308, 322, 337, 340, 364, 370, 388, 402, 491, 498, 505, 506, 528, 562, 605, 635], "q = (1/2, 1/2, 0)": [59, 80, 84, 86, 98, 100, 110, 118, 135, 142, 145, 152, 165, 167, 189, 192, 208, 217, 250, 269, 272, 281, 284, 295, 305, 306, 326, 332, 332, 333, 366, 367, 386, 405, 489, 498, 501, 506, 531, 562, 601, 628], "q = (1, 0, 1/2) ≡ (0, 1, 1/2)": [68, 80, 85, 94, 104, 105, 106, 111, 137, 146, 150, 155, 172, 173, 177, 181, 183, 225, 235, 267, 277, 278, 294, 302, 306, 312, 318, 326, 334, 346, 362, 368, 384, 407, 488, 498, 505, 507, 526, 562, 598, 622], "q = (1/2, 1/2, 1/2)": [90, 98, 98, 101, 103, 105, 105, 106, 109, 128, 129, 176, 181, 183, 186, 212, 212, 222, 268, 272, 282, 284, 290, 298, 306, 316, 351, 358, 358, 368, 370, 372, 374, 374, 474, 475, 478, 480, 561, 562, 580, 597]}, "dispersion_cm-1": {"(ζ, 0, 0)": {"ζ = 0": [0, 0, 0, 90, 100, 103, 104, 106, 122, 123, 123, 128, 147, 182, 197, 215, 226, 254, 261, 264, 266, 278, 287, 290, 297, 298, 299, 310, 315, 321, 321, 341, 434, 434, 459, 488, 531, 537, 543, 552, 612, 624], "ζ = 1/2*": [59, 62, 83, 95, 97, 106, 108, 126, 132, 136, 149, 154, 163, 171, 182, 195, 198, 215, 266, 271, 274, 279, 287, 295, 296, 311, 318, 319, 337, 341, 365, 368, 394, 399, 496, 497, 498, 510, 525, 562, 599, 630], "ζ = 1": [53, 54, 70, 70, 90, 98, 104, 117, 123, 128, 130, 135, 147, 182, 196, 198, 199, 215, 254, 261, 265, 285, 294, 294, 298, 300, 301, 307, 307, 316, 341, 352, 427, 435, 435, 531, 537, 538, 544, 552, 552, 612]}, "(0, ζ, 0)": {"ζ = 0": [0, 0, 0, 90, 96, 100, 104, 120, 122, 123, 123, 126, 147, 182, 197, 215, 226, 254, 261, 264, 275, 278, 287, 290, 297, 298, 302, 304, 315, 321, 321, 341, 426, 434, 434, 531, 537, 539, 543, 552, 552, 612], "ζ = 1/2*": [31, 31, 68, 86, 87, 90, 112, 115, 122, 123, 126, 128, 147, 188, 188, 214, 232, 234, 234, 261, 266, 284, 284, 294, 295, 301, 308, 309, 316, 316, 338, 342, 426, 434, 435, 525, 537, 538, 549, 552, 552, 612], "ζ = 1": [53, 54, 70, 70, 90, 98, 104, 117, 123, 128, 130, 135, 147, 182, 196, 198, 199, 215, 254, 261, 265, 285, 294, 294, 298, 300, 301, 307, 307, 316, 341, 352, 427, 435, 435, 531, 537, 538, 544, 552, 552, 612]}, "(0, 0, ζ)": {"ζ = 0": [0, 0, 0, 90, 96, 103, 104, 112, 122, 123, 123, 126, 147, 182, 197, 215, 226, 254, 261, 264, 266, 275, 287, 290, 295, 298, 304, 310, 315, 320, 321, 341, 434, 434, 460, 488, 531, 537, 543, 552, 612, 624], "ζ = 1/4*": [33, 34, 85, 88, 91, 100, 115, 123, 126, 128, 133, 134, 142, 173, 200, 208, 210, 247, 262, 265, 270, 285, 291, 299, 301, 304, 305, 305, 316, 329, 339, 349, 417, 426, 472, 491, 515, 523, 538, 560, 608, 630], "ζ = 1/2": [54, 60, 64, 84, 96, 108, 122, 131, 132, 135, 136, 153, 158, 166, 197, 200, 201, 240, 258, 268, 275, 281, 290, 294, 294, 305, 308, 322, 337, 340, 364, 370, 388, 402, 491, 498, 505, 506, 528, 562, 605, 635]}}, "density_of_states": {"bin_width_cm-1": 40, "percent_of_modes": [0, 4, 15, 9, 9, 5, 6, 16, 9, 4, 3, 2, 6, 5, 3, 3]}, "mean_frequency_cm-1": 282, "mean_frequency_by_element_cm-1": {"Li": 306, "La": 142, "Au": 150, "O": 366}, "debye_temperature_of_the_mean_frequency_K": 542, "widest_gap_cm-1": 0, "zero_point_energy_meV_per_atom": 52.5, "vibrational_free_energy_meV_per_atom": {"50 K": 52, "100 K": 50, "200 K": 38, "298 K": 18, "600 K": -84, "1000 K": -277}, "vibrational_entropy_J_per_K_mol_atoms": {"50 K": 1.8, "100 K": 6.6, "200 K": 16.2, "298 K": 23.9, "600 K": 39.7, "1000 K": 52.1}, "isochoric_heat_capacity_J_per_K_mol_atoms": {"50 K": 4.1, "100 K": 10.1, "200 K": 17.6, "298 K": 20.9, "600 K": 23.8, "1000 K": 24.5}, "isochoric_specific_heat_at_298_K_J_per_g_K": 0.329, "mean_on_site_force_constant_N_per_m": {"Li": 40, "La": 202, "Au": 458, "O": 144}, "rms_displacement_along_one_axis_at_298_K_Å": {"Li": 0.125, "La": 0.069, "Au": 0.066, "O": 0.089}, "rms_displacement_along_one_axis_at_0_K_Å": {"Li": 0.091, "La": 0.032, "Au": 0.029, "O": 0.059}, "rms_displacement_by_axis_at_298_K_Å": {"Li": {"a": 0.126, "b": 0.122, "c": 0.126}, "La": {"a": 0.069, "b": 0.069, "c": 0.069}, "Au": {"a": 0.063, "b": 0.071, "c": 0.063}, "O": {"a": 0.085, "b": 0.097, "c": 0.085}}}, "ground_state": {"method": "r²SCAN", "program": "dft", "energy_above_hull_meV_per_atom": 0, "magnetic_order": "none"}, "notes_on_the_results": {"notes": ["The zone's boundary is listed only where a wave doubles the cell. The softest mode there has 90% of its kinetic energy on La and 10% on O, and moves the atoms mostly along a.", "The spectrum has no gap wider than 6 cm⁻¹."]}, "run_times": {"this_property": ["r²SCAN single point, 62 runs: from 9 s (14 atoms, 128 k-points) to 58 s (28 atoms, 64 k-points) on 16 vCPUs, summing to 21 min.", "r²SCAN DFPT permittivity and Born charges with their ground state (14 atoms, 96 k-points, further k-points of its own for the field's response): 16 s on 16 vCPUs (AMD EPYC).", "phonopy, phonon spectrum and thermal properties from given force constants (14 atoms): 3 s on 4 vCPUs (AMD EPYC).", "phonopy, phonon density of states from given force constants (14 atoms): 2 s on 4 vCPUs (AMD EPYC).", "phonopy, phonon dispersion from given force constants (14 atoms): 1 s on 4 vCPUs (AMD EPYC).", "Together these used 5.7 vCPU-hours."]}}